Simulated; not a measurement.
{"formula": "C8H12FeK2N12", "space_group": "R-3", "property": "Bader charges", "method": {"name": "r²SCAN+rVV10, with Bader's analysis of the density", "program": "our DFT code", "known_error": "In our tests on over 100 crystals, our DFT code's and VASP's mean charges of an element differed by 0.01 e in the median, and by about 0.3 e at most, in perchlorates, where our DFT code's match a calculation with all the electrons."}, "notes": ["Sites are numbered by element in the order of the structure's list, and are given only where an element's atoms differ by 0.05 e or more.", "A Bader charge is not an oxidation state: in a salt it's usually smaller, and in an alloy it also counts how the atoms share the space.", "Our own script averages the atoms' charges, and gives any maximum of the density on a bond between two like atoms of a non-metal or metalloid to those atoms.", "The remaining notes are on the crystal's structure and ground state.", "The gap in r²SCAN+rVV10 is typically 20 to 30% too narrow, by our tests."], "values": {"mean_charges_e": {"K": 0.88, "Fe": 1.03, "C": 1.05, "N": -1.42, "H": 0.48}, "charges_of_unlike_sites_e": {"C1": 1.86, "C2": 0.78, "N1": -1.52, "N2": -1.31}, "mean_basin_volumes_Å3": {"K": 21.2, "Fe": 7.8, "C": 8.4, "N": 20.7, "H": 2.9}}, "structure": {"cell": {"a": 8.243, "c": 20.991}, "sites": [["K", "6c", 0, 0, 0.1787], ["Fe", "3a", 0, 0, 0], ["C", "6c", 0, 0, 0.4119], ["C", "18f", 0.0711, 0.2125, 0.9484], ["N", "18f", 0.0083, 0.5616, 0.4183], ["N", "18f", 0.0316, 0.1749, 0.4127], ["H", "18f", 0.0501, 0.5492, 0.0782], ["H", "18f", 0.0741, 0.8, 0.5956]], "relaxed_in": "r²SCAN+rVV10", "starting_structure": "a calculated one from the Materials Cloud three-dimensional crystals database, as copied in the data set Massive Atomic Diversity"}, "ground_state": {"method": "r²SCAN+rVV10", "program": "our DFT code", "energy_above_hull_meV_per_atom": 56, "magnetic_order": "none"}, "notes_on_the_results": {"notes": ["The basins leave out 2% of the cell, where the density is under 0.001 electrons per bohr³."]}, "run_times": {"this_property": ["Our DFT code, r²SCAN+rVV10 single point with Bader charges (35 atoms, 98 k-points): 16 s on 16 vCPUs (AMD EPYC)."]}}